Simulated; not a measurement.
{"formula": "Mn2Ni3Ir3", "space_group": "Pmmm", "property": "orbital make-up of the electronic states", "method": {"name": "r²SCAN, with Löwdin's projections of the states", "program": "our DFT code", "known_error": "In our tests on 61 crystals, our DFT code and VASP agreed within 0.05 eV on a centre and 1 point on a share nine times in ten, but another choice of orbitals often changes a share by 10 to 60% of itself, and typically moves a centre by 0.1 eV, or by 0.3 for an early metal's d and 0.7 for a metal's p."}, "notes": ["Our DFT code projects the states on free atoms' orbitals, made orthogonal by Löwdin's method, and our own script averages over energy, so counts and shares are approximate.", "A shell's centre is the mean energy of the middle 80% of its filled states, over all its element's atoms, and its marks are the means around their 10% and 90% points. Its count includes its share of the bonds, so a formally empty shell has one too.", "Energies are from the Fermi level, and states are counted down to −12 eV. A shell may have gaps between its marks, so its centre is a mean and needn't be a level. Weight in a distant band can pull a mark far out, and the centre too.", "Densities of states are of both spins, and are converged to about 5%, except beside narrow peaks and in dips. Those at the Fermi level are averaged over about 0.1 eV, so beside a steep edge they take in its tail.", "The rest of the states lies in shells that aren't named, such as most elements' outer s, or in no orbital, as between the atoms. Most metals' empty p shells aren't projected on, so their neighbours' counts and shares take in part of that weight.", "These states are calculated without spin–orbit coupling, which would split Ir 5d.", "The remaining notes are on the crystal's structure and ground state.", "r²SCAN can give a metal moments that are too large, or that the real one lacks, and can choose the wrong order."], "caution": "The crystal's structure or ground state is in some doubt; see the notes after the results.", "structure": {"cell": {"a": 3.734, "b": 3.74, "c": 7.195}, "sites": [["Mn", "2q", 0, 0, 0.2459], ["Ni", "1b", 0.5, 0, 0], ["Ni", "2t", 0.5, 0.5, 0.2455], ["Ir", "1d", 0.5, 0, 0.5], ["Ir", "1e", 0, 0.5, 0], ["Ir", "1g", 0, 0.5, 0.5]], "relaxed_in": "r²SCAN", "starting_structure": "a calculated one from the Alexandria database"}, "values": {"filled_shells": {"Mn 3d": {"electrons_per_atom": 5.6, "centre_eV": -2.87, "lower_mark_eV": -5.2, "upper_mark_eV": -0.8}, "Ni 3d": {"electrons_per_atom": 8.8, "centre_eV": -2.05, "lower_mark_eV": -4.2, "upper_mark_eV": -0.7}, "Ir 5d": {"electrons_per_atom": 8.0, "centre_eV": -3.46, "lower_mark_eV": -5.9, "upper_mark_eV": -0.7}}, "states_at_the_fermi_level_per_eV_per_atom": 0.86, "mean_states_per_eV_per_atom_in_ranges_from_the_fermi_level": {"−1.5 to 0 eV": 1.47, "−0.3 to 0 eV": 0.92, "0 to 0.3 eV": 0.86, "0 to 1.5 eV": 0.63}, "shares_at_the_fermi_level_percent": {"Ir 5d": 45, "Ni 3d": 33, "Mn 3d": 13, "the rest": 8}, "states_at_the_fermi_level_per_eV_per_atom_of_its_element": {"Mn 3d": 0.46, "Ni 3d": 0.77, "Ir 5d": 1.04}}, "ground_state": {"method": "r²SCAN", "program": "our DFT code", "energy_above_hull_meV_per_atom": 65, "magnetic_order": "ferromagnetic", "kind_of_order_is_decided_in_this_method": false}, "notes_on_the_results": {"notes": ["Within 1.5 eV of the Fermi level the density of states, per eV and atom and averaged over about 0.1 eV, is highest (2.21) at −1.05 eV. Within 1.5 eV of the Fermi level it is lowest (0.29) at +1.05 eV.", "The remaining notes are on the crystal's structure and ground state.", "The magnetic order is undecided, since the lowest states are too close to rank with confidence."]}, "run_times": {"this_property": ["Our DFT code, r²SCAN single point with density of states (8 atoms, 500 k-points, 2,916-point k-mesh for the density of states, spin-polarised): 49 s on 16 vCPUs (AMD EPYC)."]}}